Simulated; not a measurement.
{"formula": "MgZr2Zn6", "space_group": "P6/mmm", "property": "optical response and colour of a metal", "method": {"name": "r²SCAN", "program": "dft", "known_error": "In our tests on 21 metals, its reflectance near 633 nm missed the measured one by 4 percentage points in the median, but by 19 to 28 in copper, TiN and AuAl₂, and in an earlier test by 38 in VN."}, "notes": ["The spectrum is that of independent particles, without local fields or spin–orbit coupling. The free electrons' damping isn't calculated, but taken as 0.1 eV. The transitions between bands are smeared by 0.1 eV, and their lifetimes, which would smooth peaks and dips, are left out.", "A reflectance is a flat surface's at normal incidence, and the colour is that of its mirror reflection in daylight. They and ε are means over polarisations. The film is free-standing and has that mean ε, and the sunlight is AM1.5G. The sphere is far smaller than the wavelength, and a value for a range is a mean over photon energy.", "These are the figures of the magnetic order that is given, and can change much with that order. The plasma energy and colour can be far off if the moments are false.", "The lowest plasmon is taken as the first energy at which ε₁ rises through zero with an ε₂ under 2, or under 5 if that zero is sharp. The strongest peak of energy loss can lie far higher. Over 8 eV ε₁ often grazes zero, so the plasmon can be many eV wide, and another zero could have counted. Its energy hasn't been tested against measurement."], "caution": "The crystal's structure or ground state is in some doubt; see the notes after the results.", "values": {"unscreened_plasma_energy_of_free_electrons_eV": 3.78, "least_unscreened_plasma_energy_over_polarisations_eV": 3.29, "polarisation_of_plasmon_and_onset": "along c", "lowest_plasmon_eV": 14.84, "interband_onset_eV": null, "reflectance_percent": {"450 nm": 53, "550 nm": 53, "633 nm": 55, "650 nm": 56}, "permittivity_at_633_nm": {"ε1": -1.8, "ε2": 20}, "interband_ε2": {"0.5 eV": 68, "0.75 eV": 40, "1 eV": 37, "1.25 eV": 32, "1.5 eV": 25, "2 eV": 19, "3 eV": 14, "5 eV": 10}, "plasmonic_quality_−ε1/ε2_at_633_nm": 0.09, "colour_CIELAB": {"L*": 78, "a*": 2, "b*": 0, "C*": 2}, "sunlight_absorbed_by_an_opaque_piece_percent": 41, "daylight_through_a_10_nm_film_percent": 25, "width_of_hyperbolic_range_eV": 0.0, "absorption_of_a_small_sphere_in_water_um2_per_um3": {"400 to 700 nm": 15, "700 to 1350 nm": 5.1}, "mean_interband_ε2_from_800_to_2500_nm": 37}, "structure": {"cell": {"a": 7.484, "c": 3.138}, "sites": [["Mg", "1a", 0, 0, 0], ["Zr", "2c", "1/3", "2/3", 0], ["Zn", "6k", 0.3337, 0, 0.5]], "relaxed_in": "r²SCAN", "starting_structure": "a calculated one from the Alexandria database"}, "ground_state": {"method": "r²SCAN", "program": "dft", "energy_above_hull_meV_per_atom": 54, "magnetic_order": "antiferromagnetic"}, "notes_on_the_results": {"notes": ["The free electrons' plasma energy is 3.78 eV (3.3 across c and 4.6 along c). The plasmon is given for light polarised along c, where the crystal conducts best. That polarisation's ε₁ first rises through zero at 4.97 eV, but with an ε₂ of 9.0 that is too damped to count as a plasmon. The lowest zero that is sharp, or has little loss, is the plasmon at 14.84 eV.", "Up to 8 eV, the mean ε₂ of the transitions between bands has a local peak of 12 at 5.2 eV. For light polarised along c, the ε₂ of the transitions between bands is already over 1 at 0.3 eV, the lowest energy that is looked at, so no onset is given. A clear window, in which it stays under 1 just above the plasmon, is looked for only where the plasmon lies under 5 eV.", "At 633 nm, depending on the polarisation, it reflects 53% across c and 59% along c, a contrast of 6 points.", "Between 0.5 and 5 eV, a small sphere of it in water absorbs with its most prominent peak at 4.68 eV, where its cross-section for each volume is 60 μm² per μm³ and ε is −2.7 + 7.9i for the polarisation that absorbs most. The sphere's plasmon needs ε₁ near −3.5 and a small ε₂.", "From 2.01 eV to 2.63 eV, ε₁ is negative for one polarisation and positive for another, and that is the widest of several such stretches. But to count as hyperbolic it has to be larger in size than ε₂ in both, and no such range is 0.05 eV wide. Within that stretch it comes nearest at 2.32 eV, where ε is 2.9 + 18i across c and −6.2 + 14i along c.", "The remaining notes are on the crystal's structure and ground state.", "Only some starts reach its moments, and DFT often gives such a metal moments that the real one lacks, so this one's may not be real."]}, "run_times": {"this_property": ["r²SCAN single point with independent-particle optics (9 atoms, 784 k-points, 111 bands, k·p interpolation between the k-points, spin-polarised): 3.9 min on 4 vCPUs (AMD EPYC)."]}}